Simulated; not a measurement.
{"title": "the first reaction of Br₂ near the Ge–Ge back bond of (*Ge)(*GeH)₂GeH, on Ge(110), with one H on each top Ge atom", "sort": "an etchant's first reaction at a bond", "process": "chemical etching, by neutral molecules or atoms in a vacuum, with no ions, light or solvent", "equation": "the surface + Br₂(g) → Br (on a further Ge50) + Br (on the site's own Ge49 and its neighbour H73), with the surface's Ge49–H73 parted", "notation": "A star marks an atom that is bound to the rest of the solid, a dot a dangling bond, and (g) one molecule or atom in the gas.", "surface": "Ge(110), with one H on each top Ge atom.", "molecules": ["Br₂, bromine"], "method": {"slab": "The slab was cut from the bulk crystal, with 5 atomic layers and an H-capped back. The lowest layer and its H are held. For this record DFT relaxed all but the 24 held atoms of the slab's 84 (Ge₆₀H₂₄), in a periodic cell of 12.00 by 11.31 Å at 90° (1.36 nm²) that is 27.5 Å high. The cell's sides and the held atoms' places were set beforehand, with our DFT code, another plane-wave PAW code.", "dft": "Plane-wave PAW DFT in VASP 6.6.1, with a cutoff of 500 eV, a 2×2 mesh of k-points shifted from Γ by 0.5 and 0.5 of a step, Gaussian smearing of 0.01 eV and a dipole correction. Each gas is one molecule in a box, at the same cutoff. The PAW datasets are VASP's Br_GW, Ge_GW, Ge_d and H_GW, whose projectors are applied in real space on slabs. Of an element's two, the one with the d shell as valence is for its atoms in the bonds that the search named, those that leave, those bound to N, O or F before the step, and a gas's. Structures were converged on r²SCAN+rVV10's own forces, to 0.045 eV/Å unless a doubt says otherwise, by our optimiser, in which a learned potential only chooses the next point. Each energy is then a single point from a fresh start, with its total moment held at a whole number. Where a closed shell on a slab had orbitals that polarise easily, or a narrow gap, a start with opposed moments was tried too, and a triplet if that won, if the gap was narrow or, in r²SCAN+rVV10, if one atom had filled and empty levels close together. A molecule with a small gap was tried at other total moments. Other methods began from r²SCAN+rVV10's moments, and on a slab kept an open shell's total. The lowest state is given, and that search can miss a lower one. The values in HSE06-D3(BJ), rev-vdW-DF2 and RPBE are such single points on r²SCAN+rVV10's structures, and not those methods' own minima or saddles. RPBE has no dispersion term, so can put a state that dispersion binds, as it does a large adsorbed molecule, far too high. Short launches in RPBE start each run, seed its spins, and print the charges of r²SCAN+rVV10's orbitals, which they then hold still. Their energies and forces, of which VASP can warn, aren't used. HSE06's exact exchange is on VASP's coarser grid (PRECFOCK = Fast), which by an estimate puts about 1% of such cases off by 0.02 to 0.05 eV, or over 10% of a small value.", "search": "Paths were searched with the potential PET-MAD (PET-MAD-S 1.6, learned from r²SCAN without spin), with D3(BJ) added. From 3 choices of reacting atoms it relaxed 143 poses with the bonds half made, tried to climb from 20 of them to saddles, and drove the bonds from 10 other starts, and found 12 paths, repeats included. The choices were of these sorts: end on; side on. 4 of the lowest paths were then tried in DFT. Each saddle has a negative curvature in DFT, and was followed down on both sides. A lower path, or another reaction altogether, may exist. Any barrier between the gas and the path's start wasn't searched for in DFT. Beside those counts, a second search from 40 new starts, with another learned potential, offered DFT two further paths. Paths that begin after some other reaction were refused. ", "zero_point_terms": "They are harmonic, from the vibrations of 16 atoms at and around the reacting bonds, with all the others held. DFT's are from central differences of 0.03 Å, which soften the turning of an X–H, so that a free H₂'s or HF's reads up to about 200i cm⁻¹. "}, "known_errors": ["Where 17 saddles from the same search were set against experiments, mostly for small molecules on silicon and metals, r²SCAN+rVV10's energy from the gas was off by 0.38 eV on average (70% of their mean size), and too low in 16. Against seven measured activation energies of eliminations from silanes, halodisilanes and germanes in the gas, r²SCAN+rVV10 with zero-point terms was off by 0.18 eV on average (8%), and missed our mark on the changes between like reactions (0.28 eV off, or about 100% of their mean size). On those molecules ωB97M-V (7%) and CCSD(T) (5%) met our marks. The highest step of one atom's removal didn't predict the measured activation energies of eight whole etches of Si and SiO₂, and missed our mark. Three of those, all by halogens or their atoms, had a stage for which no path to a stable product was found, and the other five were off by 0.8 eV on average (about 80%). These checks, and any counts of repeated searches, are from calculations in our DFT code, another code. The quickest 26 of 28 steps that were searched afresh in both codes had the same sort of outcome, though in one a search found only a part of the path. Their r²SCAN+rVV10 barriers and other energies differed by a mean 0.018 eV (under 2%), and by at most 0.05 eV but for two reaction energies (0.13 and 0.28 eV), whose searches probably found different products. The other 2 weren't compared.", "In a random 44 steps with a whole barrier, a harder search from another seed moved that by a mean 0.04 eV (3%), and lowered no highest saddle by over 0.05 eV, but in two it found only a barrier 0.3 or 0.5 eV (5 or 48%) higher. Of eight with a partial or stray path, it lowered one by 1.05 eV (75% of those barriers' mean). Of 11 with no barrier, it gave a saddle in one. ", "Energies are electronic ones, extrapolated to no smearing, with no zero-point, thermal or entropy terms and no spin–orbit coupling. They hold for this slab and coverage, and the slab's size wasn't varied for this case.", "Only this bond was searched, so the etchant may react more easily at another. "], "reacting_bonds": {"mechanism_searched": "A search for the cleavage of just this bond found no path from the whole etchant and surface. So this one asked only for one Br–Br bond's parting beside it, and the equation tells what followed.", "bonds_to_break": ["Br85–Br86"], "other_pairs_that_may_bond_or_part": ["Ge49–H73", "Ge49–Br85", "Ge50–Br86", "H73–Br85"]}, "outcome": "One saddle was found on the path. At the path's end H73–Br85 is a whole molecule, which only leans on Ge49, 2.9 Å away. The bond Ge46–Ge50 ends stretched, from 2.4 to 3.0 Å. ", "values": [{"quantity": "barrier", "definition": "The energy of the saddle less that of the path's start.", "eV": {"r²SCAN+rVV10": 0.25, "HSE06-D3(BJ)": 0.29, "rev-vdW-DF2": 0.19, "RPBE": 0.35}, "agreement": "The slab's 3 methods with dispersion span 0.10 eV, or 40% of r²SCAN+rVV10's value.", "zero_point_term_to_add_eV": {"r²SCAN+rVV10": -0.01}}, {"quantity": "saddle's energy from the gas", "definition": "The energy of the saddle less that of the reactants apart. It's negative where the saddle lies below the gas's level.", "eV": {"r²SCAN+rVV10": -0.11, "HSE06-D3(BJ)": -0.07, "rev-vdW-DF2": -0.22, "RPBE": 0.46}, "agreement": "The slab's 3 methods with dispersion agree on the sign, and span 0.15 eV, or 136% of r²SCAN+rVV10's value. RPBE, without dispersion, has the opposite sign to r²SCAN+rVV10.", "zero_point_term_to_add_eV": {"r²SCAN+rVV10": -0.03}}, {"quantity": "reverse barrier", "definition": "The energy of the saddle less that of the path's end.", "eV": {"r²SCAN+rVV10": 0.16, "HSE06-D3(BJ)": 0.22, "rev-vdW-DF2": 0.27, "RPBE": 0.38}, "agreement": "The slab's 3 methods with dispersion span 0.11 eV, or 69% of r²SCAN+rVV10's value.", "zero_point_term_to_add_eV": {"r²SCAN+rVV10": -0.03}}, {"quantity": "largest rise", "definition": "Each method's own largest rise from one state to a later one, between the reactants and the products, among the states that it calculated. In r²SCAN+rVV10 it's from the path's start to the saddle.", "eV": {"r²SCAN+rVV10": 0.25, "HSE06-D3(BJ)": 0.29, "rev-vdW-DF2": 0.19, "RPBE": 0.46}, "agreement": "The slab's 3 methods with dispersion span 0.10 eV, or 40% of r²SCAN+rVV10's value.", "zero_point_term_to_add_eV": {"r²SCAN+rVV10": -0.01}}, {"quantity": "adsorption energy", "definition": "The energy of the path's start less that of the reactants apart. It's negative where the gas binds, before it reacts. Only places near the reacting sites were searched.", "eV": {"r²SCAN+rVV10": -0.36, "HSE06-D3(BJ)": -0.36, "rev-vdW-DF2": -0.41, "RPBE": 0.11}, "agreement": "The slab's 3 methods with dispersion agree on the sign, and span 0.05 eV, or 14% of r²SCAN+rVV10's value. RPBE, without dispersion, has the opposite sign to r²SCAN+rVV10.", "zero_point_term_to_add_eV": {"r²SCAN+rVV10": -0.02}}, {"quantity": "reaction energy", "definition": "The energy of the path's end less that of the reactants apart. It's negative where the step releases energy. The product is the minimum in which this path ends, and may not be the lowest.", "eV": {"r²SCAN+rVV10": -0.26, "HSE06-D3(BJ)": -0.28, "rev-vdW-DF2": -0.48, "RPBE": 0.08}, "agreement": "The slab's 3 methods with dispersion agree on the sign, and span 0.22 eV, or 85% of r²SCAN+rVV10's value. RPBE, without dispersion, has the opposite sign to r²SCAN+rVV10.", "zero_point_term_to_add_eV": {"r²SCAN+rVV10": 0.0}}], "rate_constants": {"about": "log₁₀ of rates in s⁻¹ over one saddle at one site, by harmonic transition-state theory. Each takes its method's energies, and r²SCAN+rVV10's quantum vibrations of the atoms that the zero-point terms cover, with those under 50 cm⁻¹ raised to that. The spread is that of the methods with dispersion. It isn't the whole error, since tunnelling, other paths, anharmonic motion and the other atoms' entropy are left out. None is given where a barrier is too low for the theory, or from a molecule that the method binds by under 3kT. They haven't been checked against measurements, and aren't rates of growth or etching.", "tables": [{"of": "From the gas over the saddle. It's for a free site and an ideal gas at 1 Torr, and holds while adsorbed molecules mostly desorb again. None is given where they would mostly fill the site.", "rates": [{"celsius": 25, "log10_per_second": {"r²SCAN+rVV10": 4.1, "HSE06-D3(BJ)": 3.4, "rev-vdW-DF2": null, "RPBE": -5.5}}, {"celsius": 250, "log10_per_second": {"r²SCAN+rVV10": 3.6, "HSE06-D3(BJ)": 3.2, "rev-vdW-DF2": null, "RPBE": -1.9}}, {"celsius": 600, "log10_per_second": {"r²SCAN+rVV10": 3.5, "HSE06-D3(BJ)": 3.3, "rev-vdW-DF2": 4.1, "RPBE": 0.2}, "spread_in_decades": 0.8}]}, {"of": "From the path's start over the saddle. The molecule can desorb instead, so this doesn't rank gases by how readily they react.", "rates": [{"celsius": 25, "log10_per_second": {"r²SCAN+rVV10": 8.7, "HSE06-D3(BJ)": 8.0, "rev-vdW-DF2": 9.7, "RPBE": null}, "spread_in_decades": 1.7}, {"celsius": 250, "log10_per_second": {"r²SCAN+rVV10": 10.6, "HSE06-D3(BJ)": 10.2, "rev-vdW-DF2": 11.1, "RPBE": null}, "spread_in_decades": 0.9}, {"celsius": 600, "log10_per_second": {"r²SCAN+rVV10": 11.6, "HSE06-D3(BJ)": 11.3, "rev-vdW-DF2": 11.9, "RPBE": null}, "spread_in_decades": 0.6}]}, {"of": "Backwards from the path's end over the saddle.", "rates": [{"celsius": 25, "log10_per_second": {"r²SCAN+rVV10": 9.7, "HSE06-D3(BJ)": 8.7, "rev-vdW-DF2": 7.9, "RPBE": 5.9}, "spread_in_decades": 1.8}, {"celsius": 250, "log10_per_second": {"r²SCAN+rVV10": 10.6, "HSE06-D3(BJ)": 10.1, "rev-vdW-DF2": 9.6, "RPBE": 8.5}, "spread_in_decades": 1.0}, {"celsius": 600, "log10_per_second": {"r²SCAN+rVV10": 11.1, "HSE06-D3(BJ)": 10.8, "rev-vdW-DF2": 10.5, "RPBE": 9.8}, "spread_in_decades": 0.6}]}]}, "states": {"about": "All of these are r²SCAN+rVV10's, unless a key names another method. An atom's number is its place in the cell, and a bonded neighbour is any atom within about 1.3 times the sum of the covalent radii, which at a saddle can be a mere contact. Energies count from the surface before the step, with any arriving gas far away. An imaginary wavenumber is from DFT's curvature along a direction that the optimiser's model gave, so its size is roughly a lower limit. Stiff vibrations are the harmonic ones above 1300 cm⁻¹, of the atoms around the reacting bonds alone. A slab's gap and edges are those of the whole thin slab at its k-points, surface states and underside included, so they aren't the material's own. Those points omit Γ, so they can overstate even the slab's gap, and serve only to compare states. Where a molecule has no bound empty level, its LUMO is a state of its box. The dipole is the whole cell's, and is positive where its positive end is on top. Bader's charges are left out where their basins were doubtful, and on a slab with covalent bonds between like atoms, where their signs can mislead. Hirshfeld's are on another scale, and are usually several times smaller. ", "in_order": [{"state": "the surface before the step", "is": "a minimum", "lengths_Å": {"Ge49–H73": 1.54}, "stiff_vibrations_per_cm": [2039, 2040, 2059, 2060, 2063, 2067], "bonded_neighbours_Å": {"Ge49": "H73 1.54, Ge55 2.43, Ge57 2.43, Ge45 2.44", "Ge50": "H74 1.54, Ge58 2.43, Ge56 2.43, Ge46 2.44", "H73": "Ge49 1.54"}, "hirshfeld_charges_e": {"Ge49": 0.06, "Ge50": 0.06, "H73": -0.06}, "gap_eV": {"r²SCAN+rVV10": 2.13, "HSE06-D3(BJ)": 2.47}, "band_edges_from_the_vacuum_eV": {"r²SCAN+rVV10": {"highest_filled": -4.97, "lowest_empty": -2.84}, "HSE06-D3(BJ)": {"highest_filled": -5.14, "lowest_empty": -2.67}}, "dipole_e_Å": -0.01}, {"state": "the arriving gas", "is": "a molecule of Br₂", "lengths_Å": {"Br85–Br86": 2.29}, "bonded_neighbours_Å": {"Br85": "Br86 2.29", "Br86": "Br85 2.29"}, "hirshfeld_charges_e": {"Br85": 0.0, "Br86": 0.0}, "homo_lumo_gap_eV": {"r²SCAN+rVV10": 2.64, "HSE06-D3(BJ)": 3.7}}, {"state": "the path's start", "is": "a minimum", "energy_eV": -0.36, "lengths_Å": {"Br85–Br86": 2.43, "Ge49–H73": 1.61, "Ge49–Br85": 3.42, "Ge50–Br86": 4.25, "H73–Br85": 1.85}, "stiff_vibrations_per_cm": [1670, 2060, 2075, 2078, 2116, 2119], "bonded_neighbours_Å": {"Ge49": "H73 1.61, Ge55 2.43, Ge57 2.43, Ge45 2.44", "Ge50": "H74 1.54, Ge56 2.44, Ge58 2.44, Ge46 2.45", "H73": "Ge49 1.61, Br85 1.85", "Br85": "H73 1.85, Br86 2.43", "Br86": "Br85 2.43"}, "hirshfeld_charges_e": {"Ge49": 0.07, "Ge50": 0.06, "H73": -0.06, "Br85": 0.03, "Br86": -0.12}, "gap_eV": {"r²SCAN+rVV10": 1.09, "HSE06-D3(BJ)": 1.49}, "dipole_e_Å": -0.48}, {"state": "the saddle", "is": "a saddle", "energy_eV": -0.11, "lengths_Å": {"Br85–Br86": 2.83, "Ge49–H73": 2.14, "Ge49–Br85": 2.83, "Ge50–Br86": 3.34, "H73–Br85": 1.52}, "stiff_vibrations_per_cm": [1920, 2077, 2078, 2090, 2133, 2134], "bonded_neighbours_Å": {"Ge49": "Ge55 2.43, Ge57 2.43, Ge45 2.45, Br85 2.83", "Ge50": "H74 1.53, Ge56 2.43, Ge58 2.43, Ge46 2.49", "H73": "Br85 1.52", "Br85": "H73 1.52, Ge49 2.83, Br86 2.83", "Br86": "Br85 2.83"}, "hirshfeld_charges_e": {"Ge49": 0.09, "Ge50": 0.07, "H73": 0.03, "Br85": 0.1, "Br86": -0.34}, "gap_eV": {"r²SCAN+rVV10": 1.4, "HSE06-D3(BJ)": 1.75}, "dipole_e_Å": -0.74}, {"state": "the path's end", "is": "a minimum", "energy_eV": -0.26, "lengths_Å": {"Br85–Br86": 3.38, "Ge49–H73": 2.97, "Ge49–Br85": 2.92, "Ge50–Br86": 2.49, "H73–Br85": 1.44}, "stiff_vibrations_per_cm": [2051, 2053, 2061, 2063, 2081, 2528], "bonded_neighbours_Å": {"Ge49": "Ge55 2.42, Ge57 2.42, Ge45 2.43, Br85 2.92", "Ge50": "H74 1.53, Ge56 2.44, Ge58 2.44, Ge46 2.97, Br86 2.49", "H73": "Br85 1.44", "Br85": "H73 1.44, Ge49 2.92", "Br86": "Ge50 2.49"}, "hirshfeld_charges_e": {"Ge49": 0.1, "Ge50": 0.11, "H73": 0.09, "Br85": 0.1, "Br86": -0.24}, "gap_eV": {"r²SCAN+rVV10": 1.06, "HSE06-D3(BJ)": 1.4}, "dipole_e_Å": -0.23}]}, "structures": {"about": "Positions in Å of the reacting groups and the atoms that hold them, with the vacuum along +z. The minima and saddles are r²SCAN+rVV10's. The slab is periodic in its plane, so two bonded atoms may be printed a cell apart.", "the path's start": "Ge45 6.00 -0.02 13.25; Ge46 6.00 -5.63 13.26; Ge49 6.00 1.55 15.13; Ge50 6.00 -4.22 15.26; Ge55 3.96 2.86 15.20; Ge56 3.97 -2.88 15.23; Ge57 8.04 2.86 15.21; Ge58 8.03 -2.88 15.23; H73 5.98 0.75 16.53; H74 6.00 -5.16 16.48; Br85 6.01 -0.64 17.76; Br86 6.05 -2.60 19.19", "the saddle": "Ge45 6.00 -0.08 13.22; Ge46 6.00 -5.57 13.31; Ge49 6.00 1.56 15.04; Ge50 6.00 -4.17 15.36; Ge55 3.95 2.86 15.19; Ge56 3.96 -2.85 15.28; Ge57 8.05 2.86 15.19; Ge58 8.04 -2.85 15.28; H73 6.00 1.46 17.18; H74 6.00 -5.21 16.49; Br85 6.00 -0.04 17.37; Br86 6.00 -2.69 18.36", "the path's end": "Ge45 6.00 -0.08 13.20; Ge46 6.00 -5.38 13.51; Ge49 6.00 1.59 14.96; Ge50 6.00 -3.77 16.01; Ge55 3.95 2.87 15.15; Ge56 3.90 -2.75 15.30; Ge57 8.05 2.87 15.15; Ge58 8.10 -2.75 15.31; H73 6.00 1.99 17.91; H74 6.00 -5.21 16.53; Br85 6.00 0.57 17.70; Br86 6.00 -2.76 18.29"}, "run_times": ["search for the step's paths with the learned potential PET-MAD and D3(BJ), 2 runs (86 atoms): 1,815 to 4,583 s each on 16 vCPUs (AMD EPYC, Intel Xeon).", "starts for a second search with the learned potential PET-MAD and D3(BJ), 2 runs (86 atoms): 224 to 345 s each on 8 vCPUs (AMD EPYC, Intel Xeon).", "searches for saddles and their ends with a learned potential, and not DFT, 2 runs (86 atoms): 19 to 251 s each on one shared H100.", "search for the lowest product with the learned potential PET-MAD and D3(BJ) (86 atoms): 317 s on 16 vCPUs (AMD EPYC).", "single points on a second search's paths with the learned potential PET-MAD and D3(BJ) (86 atoms): 53 s on 4 vCPUs (Intel Xeon).", "single points of a molecule or a capped cluster in HSE06-D3(BJ), ωB97M-V, r²SCAN+rVV10, in a triple-zeta basis, in PySCF (30 atoms): 325 s on 16 vCPUs (AMD EPYC).", "single points of a molecule or a capped cluster in HSE06-D3(BJ), ωB97M-V, r²SCAN+rVV10, in a triple-zeta basis, in PySCF (2 atoms): 13 s on 8 vCPUs (Intel Xeon).", "single points of a molecule or a capped cluster in HSE06-D3(BJ), ωB97M-V, r²SCAN+rVV10, in a triple-zeta basis, in PySCF, 3 runs (32 atoms): 375 to 412 s each on 32 vCPUs (AMD EPYC).", "search for open lines to the bond with the learned potential PET-MAD and D3(BJ) (86 atoms): 500 s on 16 vCPUs (AMD EPYC).", "search for an intact product with the learned potential PET-MAD and D3(BJ) (86 atoms): 476 s on 16 vCPUs (AMD EPYC)."]}